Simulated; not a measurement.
{"series": "A free film of a compound in the phase tetragonal (P4₂/nmc) with (112) faces, 8 layers of cations thick, at its crystal's own lattice, with 1 × (H2O taken up) on each face of the cell", "what_changes": "the compound", "about": "These values are gathered from the members' own records, and the series may have further members that aren't given here. A pair of members is compared in the methods that have both. The methods disagree on it if two put it in opposite orders, each by more than any stated margin, and it's otherwise too close to tell if one is within that margin. Signs are counted likewise. A percentage is null where the mean size is within the margin. Agreement between methods doesn't show that they're right.", "quantities": [{"quantity": "the mean surface energy of its two faces, against free H2O at 0 K, in J/m²", "methods_and_checks": ["Single points, in VASP unless another code is named, on r²SCAN+rVV10 structures that the learned potential PET-MAD searched, at 0 K with static nuclei. One-shot HSE06 is HSE06's energy and levels on r²SCAN+rVV10's orbitals, without self-consistency. r²SCAN+rVV10's adsorption energies of water, with no vibrations, against 10 heats measured on oxides' powders: 39% off on average (our mark is 25%), and 10 are too large in size; the changes between them are 59% off (mark 50%), and 26 of 33 go the right way. This missed our marks. r²SCAN+rVV10's adsorption energies of water and ammonia, with no vibrations, against 6 from thermal desorption off single faces of TiO2 and MgO: 24% off on average (our mark is 25%), and 5 are too large in size; the changes between them are 40% off (mark 50%), and 6 of 6 go the right way. This met our marks. r²SCAN+rVV10's surface energies with water, against 7 measured on powders: 62% off on average (our mark is 25%), and 0 are too large in size; the changes between them are 92% off (mark 50%), and 13 of 17 go the right way. This missed our marks. A search with twice the effort, from another seed, found a lower form, by over 0.02 J/m², in 3 of 34 films with an ending or moved ions that keep their phase. The largest gain was 0.09 J/m², or 8% of their mean surface energy. The records give the forms so found, but a film with no such start may have missed as much."], "members": [{"member": "HfO2", "note": "A film that we count as having left this phase is 0.07 J/m² lower in r²SCAN+rVV10. The bare film that its change counts from is only metastable, 0.30 J/m² over one that has left the phase, in r²SCAN+rVV10.", "r²SCAN+rVV10": 0.891, "r²SCAN": 0.657, "PBEsol": 0.611, "LDA": 0.751, "one-shot HSE06": 0.543}, {"member": "ZrO2", "note": "A film that we count as having left this phase is 0.03 J/m² lower in r²SCAN+rVV10. The bare film that its change counts from is only metastable, 0.11 J/m² over one that has left the phase, in r²SCAN+rVV10.", "r²SCAN+rVV10": 0.908, "r²SCAN": 0.698, "PBEsol": 0.635, "LDA": 0.767, "one-shot HSE06": 0.59}, {"member": "Hf0.5Zr0.5O2", "note": "A film that we count as having left this phase is 0.04 J/m² lower in r²SCAN+rVV10.", "r²SCAN+rVV10": 0.898, "r²SCAN": 0.681, "PBEsol": 0.618, "LDA": 0.745, "one-shot HSE06": 0.575}], "agreement": {"margin": 0.02, "all methods": {"on_each_member's_sign": {"agree": 3, "disagree": 0}, "on_each_pair's_order": {"agree": 0, "disagree": 0, "too_close_to_tell": 3}}, "r²SCAN against r²SCAN+rVV10": {"on_each_member's_sign": {"agree": 3, "disagree": 0}, "on_each_pair's_order": {"agree": 0, "disagree": 0, "too_close_to_tell": 3}, "mean_difference": -0.22, "mean_absolute_difference_as_percent_of_the_mean_size": 24.5, "mean_absolute_difference_in_changes_between_members_as_percent_of_their_mean_size": null}, "PBEsol against r²SCAN+rVV10": {"on_each_member's_sign": {"agree": 3, "disagree": 0}, "on_each_pair's_order": {"agree": 0, "disagree": 0, "too_close_to_tell": 3}, "mean_difference": -0.278, "mean_absolute_difference_as_percent_of_the_mean_size": 30.9, "mean_absolute_difference_in_changes_between_members_as_percent_of_their_mean_size": null}, "LDA against r²SCAN+rVV10": {"on_each_member's_sign": {"agree": 3, "disagree": 0}, "on_each_pair's_order": {"agree": 0, "disagree": 0, "too_close_to_tell": 3}, "mean_difference": -0.145, "mean_absolute_difference_as_percent_of_the_mean_size": 16.1, "mean_absolute_difference_in_changes_between_members_as_percent_of_their_mean_size": null}, "one-shot HSE06 against r²SCAN+rVV10": {"on_each_member's_sign": {"agree": 3, "disagree": 0}, "on_each_pair's_order": {"agree": 0, "disagree": 0, "too_close_to_tell": 3}, "mean_difference": -0.33, "mean_absolute_difference_as_percent_of_the_mean_size": 36.7, "mean_absolute_difference_in_changes_between_members_as_percent_of_their_mean_size": null}}}, {"quantity": "the film's energy over the compound's usual crystal, against free H2O at 0 K, in meV per cation", "methods_and_checks": ["Single points, in VASP unless another code is named, on r²SCAN+rVV10 structures that the learned potential PET-MAD searched, at 0 K with static nuclei. One-shot HSE06 is HSE06's energy and levels on r²SCAN+rVV10's orbitals, without self-consistency. r²SCAN+rVV10's adsorption energies of water, with no vibrations, against 10 heats measured on oxides' powders: 39% off on average (our mark is 25%), and 10 are too large in size; the changes between them are 59% off (mark 50%), and 26 of 33 go the right way. This missed our marks. r²SCAN+rVV10's adsorption energies of water and ammonia, with no vibrations, against 6 from thermal desorption off single faces of TiO2 and MgO: 24% off on average (our mark is 25%), and 5 are too large in size; the changes between them are 40% off (mark 50%), and 6 of 6 go the right way. This met our marks. r²SCAN+rVV10's surface energies with water, against 7 measured on powders: 62% off on average (our mark is 25%), and 0 are too large in size; the changes between them are 92% off (mark 50%), and 13 of 17 go the right way. This missed our marks. A search with twice the effort, from another seed, found a lower form, by over 0.02 J/m², in 3 of 34 films with an ending or moved ions that keep their phase. The largest gain was 0.09 J/m², or 8% of their mean surface energy. The records give the forms so found, but a film with no such start may have missed as much."], "members": [{"member": "HfO2", "note": "A film that we count as having left this phase is 0.07 J/m² lower in r²SCAN+rVV10. The bare film that its change counts from is only metastable, 0.30 J/m² over one that has left the phase, in r²SCAN+rVV10.", "r²SCAN+rVV10": 380.5, "r²SCAN": 333.9, "PBEsol": 308.3, "LDA": 327.7, "one-shot HSE06": 309.4}, {"member": "ZrO2", "note": "A film that we count as having left this phase is 0.03 J/m² lower in r²SCAN+rVV10. The bare film that its change counts from is only metastable, 0.11 J/m² over one that has left the phase, in r²SCAN+rVV10.", "r²SCAN+rVV10": 322.9, "r²SCAN": 281.1, "PBEsol": 261.8, "LDA": 276.2, "one-shot HSE06": 266.8}, {"member": "Hf0.5Zr0.5O2", "note": "A film that we count as having left this phase is 0.04 J/m² lower in r²SCAN+rVV10.", "r²SCAN+rVV10": 351.9, "r²SCAN": 308.9, "PBEsol": 283.5, "LDA": 297.7, "one-shot HSE06": 290.4}], "agreement": {"margin": 3.0, "all methods": {"on_each_member's_sign": {"agree": 3, "disagree": 0}, "on_each_pair's_order": {"agree": 3, "disagree": 0}}, "r²SCAN against r²SCAN+rVV10": {"on_each_member's_sign": {"agree": 3, "disagree": 0}, "on_each_pair's_order": {"agree": 3, "disagree": 0}, "mean_difference": -43.8, "mean_absolute_difference_as_percent_of_the_mean_size": 12.5, "mean_absolute_difference_in_changes_between_members_as_percent_of_their_mean_size": 8.3}, "PBEsol against r²SCAN+rVV10": {"on_each_member's_sign": {"agree": 3, "disagree": 0}, "on_each_pair's_order": {"agree": 3, "disagree": 0}, "mean_difference": -67.2, "mean_absolute_difference_as_percent_of_the_mean_size": 19.1, "mean_absolute_difference_in_changes_between_members_as_percent_of_their_mean_size": 19.3}, "LDA against r²SCAN+rVV10": {"on_each_member's_sign": {"agree": 3, "disagree": 0}, "on_each_pair's_order": {"agree": 3, "disagree": 0}, "mean_difference": -51.2, "mean_absolute_difference_as_percent_of_the_mean_size": 14.6, "mean_absolute_difference_in_changes_between_members_as_percent_of_their_mean_size": 13.0}, "one-shot HSE06 against r²SCAN+rVV10": {"on_each_member's_sign": {"agree": 3, "disagree": 0}, "on_each_pair's_order": {"agree": 3, "disagree": 0}, "mean_difference": -62.9, "mean_absolute_difference_as_percent_of_the_mean_size": 17.9, "mean_absolute_difference_in_changes_between_members_as_percent_of_their_mean_size": 26.0}}}, {"quantity": "the film's gap, in eV", "methods_and_checks": ["Single points, in VASP unless another code is named, on r²SCAN+rVV10 structures that the learned potential PET-MAD searched, at 0 K with static nuclei. One-shot HSE06 is HSE06's energy and levels on r²SCAN+rVV10's orbitals, without self-consistency. The crystals' ionisation energies in HSE06, one-shot or self-consistent, against 9 from photoemission on oxides and GaN: 7% off on average (our mark is 10%), and 3 are too large in size; the changes between them are 71% off (mark 50%), and 24 of 27 go the right way. This missed our marks. A search with twice the effort, from another seed, found a lower form, by over 0.02 J/m², in 3 of 34 films with an ending or moved ions that keep their phase. The largest gain was 0.09 J/m², or 8% of their mean surface energy. The records give the forms so found, but a film with no such start may have missed as much. With hydrogen on the faces, the levels depend on which of several nearly tied arrangements is lowest. In 33 of our first 94 watered films with several forms, those within 0.1 eV of each other differed by over 0.5 eV in the vacuum's step, and by up to 1.9 eV, or 30% of an ionisation energy. One-shot gaps are wider than self-consistent ones by 10% in TiO2, 32% in CeO2, and within 5% of them in our other compounds that had both."], "members": [{"member": "HfO2", "note": "A film that we count as having left this phase is 0.07 J/m² lower in r²SCAN+rVV10. The bare film that its change counts from is only metastable, 0.30 J/m² over one that has left the phase, in r²SCAN+rVV10.", "r²SCAN+rVV10": 4.81, "one-shot HSE06": 6.09}, {"member": "ZrO2", "note": "A film that we count as having left this phase is 0.03 J/m² lower in r²SCAN+rVV10. The bare film that its change counts from is only metastable, 0.11 J/m² over one that has left the phase, in r²SCAN+rVV10.", "r²SCAN+rVV10": 4.46, "one-shot HSE06": 5.72}, {"member": "Hf0.5Zr0.5O2", "note": "A film that we count as having left this phase is 0.04 J/m² lower in r²SCAN+rVV10.", "r²SCAN+rVV10": 4.42, "one-shot HSE06": 5.7}], "agreement": {"margin": 0.05, "one-shot HSE06 against r²SCAN+rVV10": {"on_each_member's_sign": {"agree": 3, "disagree": 0}, "on_each_pair's_order": {"agree": 2, "disagree": 0, "too_close_to_tell": 1}, "mean_difference": 1.27, "mean_absolute_difference_as_percent_of_the_mean_size": 27.9, "mean_absolute_difference_in_changes_between_members_as_percent_of_their_mean_size": 5.1}}}, {"quantity": "the crystal's ionisation energy through the film's faces, as their mean, in eV", "methods_and_checks": ["Single points, in VASP unless another code is named, on r²SCAN+rVV10 structures that the learned potential PET-MAD searched, at 0 K with static nuclei. One-shot HSE06 is HSE06's energy and levels on r²SCAN+rVV10's orbitals, without self-consistency. The crystals' ionisation energies in HSE06, one-shot or self-consistent, against 9 from photoemission on oxides and GaN: 7% off on average (our mark is 10%), and 3 are too large in size; the changes between them are 71% off (mark 50%), and 24 of 27 go the right way. This missed our marks. A search with twice the effort, from another seed, found a lower form, by over 0.02 J/m², in 3 of 34 films with an ending or moved ions that keep their phase. The largest gain was 0.09 J/m², or 8% of their mean surface energy. The records give the forms so found, but a film with no such start may have missed as much. With hydrogen on the faces, the levels depend on which of several nearly tied arrangements is lowest. In 33 of our first 94 watered films with several forms, those within 0.1 eV of each other differed by over 0.5 eV in the vacuum's step, and by up to 1.9 eV, or 30% of an ionisation energy. One-shot gaps are wider than self-consistent ones by 10% in TiO2, 32% in CeO2, and within 5% of them in our other compounds that had both."], "members": [{"member": "HfO2", "note": "A film that we count as having left this phase is 0.07 J/m² lower in r²SCAN+rVV10. The bare film that its change counts from is only metastable, 0.30 J/m² over one that has left the phase, in r²SCAN+rVV10.", "r²SCAN+rVV10": 7.83, "one-shot HSE06": 8.54}, {"member": "ZrO2", "note": "A film that we count as having left this phase is 0.03 J/m² lower in r²SCAN+rVV10. The bare film that its change counts from is only metastable, 0.11 J/m² over one that has left the phase, in r²SCAN+rVV10.", "r²SCAN+rVV10": 7.67, "one-shot HSE06": 8.39}, {"member": "Hf0.5Zr0.5O2", "note": "A film that we count as having left this phase is 0.04 J/m² lower in r²SCAN+rVV10.", "r²SCAN+rVV10": 7.89, "one-shot HSE06": 8.6}], "agreement": {"margin": 0.05, "one-shot HSE06 against r²SCAN+rVV10": {"on_each_member's_sign": {"agree": 3, "disagree": 0}, "on_each_pair's_order": {"agree": 3, "disagree": 0}, "mean_difference": 0.713, "mean_absolute_difference_as_percent_of_the_mean_size": 9.1, "mean_absolute_difference_in_changes_between_members_as_percent_of_their_mean_size": 4.5}}}, {"quantity": "the energy of the change from the bare film, against free H2O at 0 K, in eV for each (H2O taken up)", "methods_and_checks": ["Single points, in VASP unless another code is named, on r²SCAN+rVV10 structures that the learned potential PET-MAD searched, at 0 K with static nuclei. One-shot HSE06 is HSE06's energy and levels on r²SCAN+rVV10's orbitals, without self-consistency. r²SCAN+rVV10's adsorption energies of water, with no vibrations, against 10 heats measured on oxides' powders: 39% off on average (our mark is 25%), and 10 are too large in size; the changes between them are 59% off (mark 50%), and 26 of 33 go the right way. This missed our marks. r²SCAN+rVV10's adsorption energies of water and ammonia, with no vibrations, against 6 from thermal desorption off single faces of TiO2 and MgO: 24% off on average (our mark is 25%), and 5 are too large in size; the changes between them are 40% off (mark 50%), and 6 of 6 go the right way. This met our marks. r²SCAN+rVV10's surface energies with water, against 7 measured on powders: 62% off on average (our mark is 25%), and 0 are too large in size; the changes between them are 92% off (mark 50%), and 13 of 17 go the right way. This missed our marks. A search with twice the effort, from another seed, found a lower form, by over 0.02 J/m², in 3 of 34 films with an ending or moved ions that keep their phase. The largest gain was 0.09 J/m², or 8% of their mean surface energy. The records give the forms so found, but a film with no such start may have missed as much."], "members": [{"member": "HfO2", "note": "A film that we count as having left this phase is 0.07 J/m² lower in r²SCAN+rVV10. The bare film that its change counts from is only metastable, 0.30 J/m² over one that has left the phase, in r²SCAN+rVV10.", "r²SCAN+rVV10": -2.716, "r²SCAN": -2.672, "PBEsol": -2.479, "LDA": -2.636, "one-shot HSE06": -2.611}, {"member": "ZrO2", "note": "A film that we count as having left this phase is 0.03 J/m² lower in r²SCAN+rVV10. The bare film that its change counts from is only metastable, 0.11 J/m² over one that has left the phase, in r²SCAN+rVV10.", "r²SCAN+rVV10": -2.31, "r²SCAN": -2.212, "PBEsol": -2.147, "LDA": -2.468, "one-shot HSE06": -2.177}], "agreement": {"margin": 0.03, "all methods": {"on_each_member's_sign": {"agree": 2, "disagree": 0}, "on_each_pair's_order": {"agree": 1, "disagree": 0}}, "r²SCAN against r²SCAN+rVV10": {"on_each_member's_sign": {"agree": 2, "disagree": 0}, "on_each_pair's_order": {"agree": 1, "disagree": 0}, "mean_difference": 0.071, "mean_absolute_difference_as_percent_of_the_mean_size": 2.8, "mean_absolute_difference_in_changes_between_members_as_percent_of_their_mean_size": 13.3}, "PBEsol against r²SCAN+rVV10": {"on_each_member's_sign": {"agree": 2, "disagree": 0}, "on_each_pair's_order": {"agree": 1, "disagree": 0}, "mean_difference": 0.2, "mean_absolute_difference_as_percent_of_the_mean_size": 8.0, "mean_absolute_difference_in_changes_between_members_as_percent_of_their_mean_size": 18.2}, "LDA against r²SCAN+rVV10": {"on_each_member's_sign": {"agree": 2, "disagree": 0}, "on_each_pair's_order": {"agree": 1, "disagree": 0}, "mean_difference": -0.039, "mean_absolute_difference_as_percent_of_the_mean_size": 4.7, "mean_absolute_difference_in_changes_between_members_as_percent_of_their_mean_size": 58.6}, "one-shot HSE06 against r²SCAN+rVV10": {"on_each_member's_sign": {"agree": 2, "disagree": 0}, "on_each_pair's_order": {"agree": 1, "disagree": 0}, "mean_difference": 0.119, "mean_absolute_difference_as_percent_of_the_mean_size": 4.7, "mean_absolute_difference_in_changes_between_members_as_percent_of_their_mean_size": 6.9}}}, {"quantity": "the mean surface stress, in N/m", "methods_and_checks": ["Single points, in VASP unless another code is named, on r²SCAN+rVV10 structures that the learned potential PET-MAD searched, at 0 K with static nuclei. One-shot HSE06 is HSE06's energy and levels on r²SCAN+rVV10's orbitals, without self-consistency. It hasn't been checked against measurements. A search with twice the effort, from another seed, found a lower form, by over 0.02 J/m², in 3 of 34 films with an ending or moved ions that keep their phase. The largest gain was 0.09 J/m², or 8% of their mean surface energy. The records give the forms so found, but a film with no such start may have missed as much."], "members": [{"member": "HfO2", "note": "A film that we count as having left this phase is 0.07 J/m² lower in r²SCAN+rVV10. The bare film that its change counts from is only metastable, 0.30 J/m² over one that has left the phase, in r²SCAN+rVV10.", "r²SCAN+rVV10": 0.56}, {"member": "ZrO2", "note": "A film that we count as having left this phase is 0.03 J/m² lower in r²SCAN+rVV10. The bare film that its change counts from is only metastable, 0.11 J/m² over one that has left the phase, in r²SCAN+rVV10.", "r²SCAN+rVV10": 0.52}, {"member": "Hf0.5Zr0.5O2", "note": "A film that we count as having left this phase is 0.04 J/m² lower in r²SCAN+rVV10.", "r²SCAN+rVV10": 0.42}]}]}